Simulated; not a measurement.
{"formula": "YAuO3", "space_group": "Pbcm", "property": "Seebeck coefficient against doping and temperature", "of": {"carriers": "electrons"}, "method": {"name": "Boltzmann equation at a constant relaxation time, on r²SCAN's bands with spin–orbit coupling", "program": "The DFT code and BoltzTraP2 26.3.1", "known_error": "In our only tests with gaps over 1 eV in r²SCAN, on three oxides and TiCoSb, whose gaps reach 2.2 eV, it fell short of all 14 measured coefficients, typically by a third. Our checks add no k-points between the lines that a note describes, so a value can occasionally be off by several times what they show, above all where many bands cross near an edge, as in a supercell."}, "notes": ["Each mass is that of one parabolic band with as many electrons and the same conductivity or Seebeck coefficient.", "While one sign of carrier conducts, the coefficient depends on how the relaxation time changes with energy, and not on its length. The second set of values has scattering in proportion to the density of states, which in doped crystals missed measurements by more, nearly always falling short, and sometimes had the wrong sign.", "Doping only moves the Fermi level in the static crystal's bands, which is crude at 10²¹ per cm³. Phonon drag and polarons are left out, and whether the crystal can be so doped or so heated isn't calculated.", "The remaining notes are on the crystal's structure and ground state.", "In our tests on compounds of Rh, Ir, Pd, Pt or Au with oxygen or a halogen, the gap in r²SCAN was typically 30 to 50% narrower than HSE06's, which may itself be too wide."], "caution": "Some of these results are doubtful; see the notes after them.", "structure": {"cell": {"a": 3.788, "b": 12.748, "c": 5.537}, "sites": [["Y", "4d", 0.2372, 0.0765, 0.25], ["Au", "4d", 0.4426, 0.8305, 0.25], ["O", "4c", 0.2939, 0.25, 0], ["O", "8e", 0.2443, 0.5758, 0.0003]], "relaxed_in": "r²SCAN", "starting_structure": "a calculated one from the Alexandria database"}, "values": {"net_doping_per_cm3": [1e+18, 1e+19, 1e+20, 1e+21], "seebeck_coefficient_microvolt_per_K": {"300 K": [-735, -537, -339, -144], "600 K": [-798, -599, -401, -205], "900 K": [-835, -637, -439, -242]}, "seebeck_coefficient_with_scattering_by_density_of_states_microvolt_per_K": {"300 K": [-727, -528, -330, -136], "600 K": [-787, -589, -391, -194], "900 K": [-833, -635, -436, -241]}, "seebeck_coefficient_by_axis_microvolt_per_K": {"a": {"300 K": [-720, -522, -322, -116], "600 K": [-766, -568, -369, -170], "900 K": [-802, -604, -406, -208]}, "b": {"300 K": [-718, -520, -322, null], "600 K": [null, null, null, null], "900 K": [null, null, null, null]}, "c": {"300 K": [-737, -539, -340, -147], "600 K": [-799, -601, -402, -206], "900 K": [-836, -637, -439, -242]}}, "conductivity_over_relaxation_time_1e18_per_ohm_m_s": {"300 K": [0.0094, 0.094, 0.93, 8.8], "600 K": [0.008, 0.08, 0.8, 7.7], "900 K": [0.0071, 0.071, 0.71, 6.8]}, "conductivity_over_relaxation_time_by_axis_1e18_per_ohm_m_s": {"a": {"300 K": [0.0021, 0.021, 0.21, 1.8], "600 K": [0.0015, 0.015, 0.14, 1.3], "900 K": [0.0011, 0.011, 0.11, 1.0]}, "b": {"300 K": [0.00072, 0.0072, 0.071, null], "600 K": [null, null, null, null], "900 K": [null, null, null, null]}, "c": {"300 K": [0.025, 0.25, 2.5, 24], "600 K": [0.022, 0.22, 2.2, 21], "900 K": [0.02, 0.2, 1.9, 19]}}, "fermi_level_above_the_conduction_band_bottom_eV": {"300 K": [-0.17, -0.11, -0.05, 0.03], "600 K": [-0.38, -0.26, -0.14, -0.01], "900 K": [-0.61, -0.43, -0.25, -0.06]}, "conductivity_mass_in_electron_masses": {"300 K": [3.0, 3.0, 3.0, 3.2], "600 K": [3.5, 3.5, 3.5, 3.7], "900 K": [4.0, 4.0, 4.0, 4.1]}, "seebeck_mass_in_electron_masses": {"300 K": [6.5, 6.5, 6.4, 5.8], "600 K": [5.3, 5.3, 5.3, 5.0], "900 K": [4.7, 4.7, 4.7, 4.5]}, "highest_power_factor_over_relaxation_time_1e10_W_per_m_K2_s": {"300 K": 19, "600 K": 32, "900 K": 40}, "doping_at_that_power_factor_per_cm3": {"300 K": 7e+20, "600 K": 1e+21, "900 K": 1e+21}, "seebeck_coefficient_at_that_power_factor_microvolt_per_K": {"300 K": -172, "600 K": -205, "900 K": -242}, "gap_of_these_bands_eV": 2.47}, "ground_state": {"method": "r²SCAN", "program": "dft", "energy_above_hull_meV_per_atom": 0, "magnetic_order": "none"}, "notes_on_the_results": {"notes": ["The bands have a gap of 2.47 eV, against a gap of 2.50 eV without spin–orbit coupling.", "The sums count the calculated bands' states within 1.2 eV of the band edges, with BoltzTraP2's limit on the Fermi function's argument (fd._FD_XMAX) set to 60. For the second set, our script finds the mean squared velocity at each energy in bins of 0.005 meV, on up to eight randomly shifted k-meshes.", "BoltzTraP2 interpolated the bands from 1,007 k-points that symmetry leaves distinct, and misses further points near the edges by about 1 meV. The crystal's lattice planes lie up to 12.7 Å apart, so each k-point near a band edge was put on a line of 16 across the zone, at right angles to those planes. As a check, the sums were repeated with lines of half as many, and with a Fourier series that is smoother from one line to the next, each time with other random shifts. That changes the given tables of Seebeck coefficients and conductivities by 4% or less, with a coefficient's size taken as at least 86 μV/K and at most 500. Any that it changes by over 5%, or doesn't give, is null, as is an axis's coefficient wherever its conductivity is. So is any mass or power factor that rests on one, or itself changes by over 10%, or whose best doping isn't settled.", "The values without an axis are for grains of all orientations side by side. It can conduct under 5% as well along b as it does at best, so the coefficient there is of little use.", "The highest power factor is sought among the dopings of 10¹⁷ to 10²¹ per cm³ that give the coefficient the carriers' own sign, and leave the Fermi level within 0.5 eV of the gap. At 600 and 900 K it is still rising at one of those limits."]}, "run_times": {"this_property": ["r²SCAN+SOC single point with band energies, 4 runs (20 atoms, 32 k-points): from 12 s (bands at 4 k-points) to 2.0 min (bands at 130 k-points) on 16 vCPUs, summing to 3.5 min.", "r²SCAN+SOC single point with band energies, 4 runs (20 atoms, 32 k-points): from 2.5 min to 5.0 min (both of those: bands at 180 k-points) on 16 vCPUs (Intel Xeon), summing to 15 min.", "BoltzTraP2, band interpolation and Boltzmann transport, 3 runs (20 atoms, 16 bands): from 33 s (541 irreducible k-points) to 41 s (1,007 irreducible k-points) on 4 vCPUs (Intel Xeon), summing to 1.9 min.", "Together these used 5.2 vCPU-hours."]}}